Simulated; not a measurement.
{"material": "amorphous SiO₂/largely crystalline HfO₂ with an oxide layer of C, at 10.9×10¹⁴ cations/cm²", "family": "thinner and thicker dipole layers between amorphous silica and largely crystalline hafnia", "design": {"dopant": "C", "codopant": null, "share": 50, "cations": 12}, "added_cations_1e14_per_cm2": {"C": 10.88}, "method": "Learned potentials made this structure. NEP89 quenched the two films, and PET-MAD relaxed them, and then, with every mass set to 25 u, melted the middle of the stack at 5000 K, held it at 3200 K for 4.5 ps, cooled it to 1400 K in 9 ps and then to 100 K, and relaxed it. r²SCAN at 500 eV (PAW, Γ point, dipole correction) then relaxed it for up to 12 steps, towards 0.12 eV/Å. Atoms tagged 0 stayed where the potentials put them, and those tagged 2 moved as one body. The undoped stacks' and crystalline oxides' values were calculated beforehand in the DFT code, with the same PAW files. A threshold shift is the vacuum step of a blank, which is the same stack with a layer of HfO₂, less this stack's. In trials with C alone, at eight cations a cell, no chain of bonds joined the silica to the hafnia in 12 of 16 cells. The shift of such a cell is that of two separate faces with the oxide between them, and not of a bonded gate stack. About half of the carbon was free CO₂. The blank's layer has as many cations as this one. What HSE06 adds to the blank is taken from a blank with eight. No cell was tested for whether bonds still join the silica to the hafnia.", "check_against_measurements": "At this dose the method failed its check. With La, Al and Y, mean shifts from the blank were 0.37 V off, where predicting no shift gives 0.29, though the three came out in the measured order. From the stack with no layer, which wasn't the check's zero, they were 0.20 V off. The measured values were interpolated or scaled from other doses, and the other elements and quantities are unchecked at this one. No measured shift was compared for C.", "limits": "There is no silicon channel, gate metal or fixed charge, and the layer was put at the interface by hand. The potentials have no explicit long-range electrostatics. PET-MAD's energies favour large dipoles more than r²SCAN's do, so it probably exaggerates differences between layers. The slab's free faces can set its gap. The melt's height is fixed by an assumed volume for each oxide, which the added thickness mostly repeats.", "note": "This is one small glass. Its step scatters from glass to glass by 0.6 to 1.2 V, depending on the layer, so only the mean of many is a prediction. A state's shares are as the DFT code divides it among the atoms, and another division would give other shares.", "zero_of_the_shifts": "The blank only adds HfO₂ to HfO₂, which should shift nothing, yet its vacuum step lies 0.41 ± 0.05 V from that of the stack with no layer, for an unknown cause. So the zero of these shifts is unsure by about that much, and those from the blank were mostly more negative than the measured ones.", "r2SCAN": {"vacuum_step_hafnia_less_silica_eV": -1.482, "slab_gap_eV": 3.311, "highest_filled_state_shares": {"O": 0.96, "Si": 0.0, "Hf": 0.01, "C": 0.03}, "lowest_empty_state_shares": {"O": 0.94, "Si": 0.0, "Hf": 0.01, "C": 0.05}, "threshold_shift_V": -0.374, "largest_force_left_eV_per_angstrom": 4.066, "dopants": {"C": {"effective_coordination_number": 2.02, "oxygen_bond_angstrom": 1.174, "share_of_its_oxygens_on_Si": 0.0, "share_of_its_oxygens_on_Hf": 0.24}}, "Si_O_Si_bridges": 48, "oxygens_on_one_Si": 0, "O_O_bonds": 1}, "structure_from_the_learned_potentials": {"cell_angstrom": [10.5, 10.5, 32.0], "elements": "O O Si O O Si O Si Si O O O Si O O O O O O O O O O Si O O O O O Si Si O Si Si O O O O Si O O O O Si Si O Si Si Si O O Si Si O Si O O O Si O O O Si O Si O O Si O O O Si O O Hf O O O Hf O Hf O O O O O O Hf O O Hf O O O O O Hf O Hf O Hf O Hf O Hf Hf O Hf Hf Hf O Hf O O Hf O O Hf O Hf O Hf O O O O O O O O Hf Hf O Hf O O O O Hf O Hf O O O O C C O O C O O O O C O O C O C O C C C O C O O O C C O O O O O O O O O", "tags": "101110010000011110111100011001100101111000100010100000101101001000011010121221211211122112111121122211222212222121212122112212211112111222211212111111111111111111111111111111111111", "positions_angstrom": [[6.699, 7.527, 11.116], [4.267, 9.809, 8.619], [1.991, 1.275, 11.477], [0.197, 3.135, 13.275], [0.386, 1.477, 11.292], [1.011, 0.326, 6.572], [6.202, 9.382, 6.699], [7.678, 0.065, 11.881], [4.406, 6.244, 7.041], [1.91, 1.123, 5.47], [3.037, 5.492, 7.431], [6.726, 3.792, 5.011], [10.164, 8.204, 6.459], [1.216, 6.553, 9.644], [8.795, 0.917, 12.774], [10.406, 2.814, 16.542], [8.72, 3.121, 11.407], [7.624, 4.59, 7.429], [2.22, 9.038, 10.149], [6.61, 9.562, 12.673], [2.538, 2.62, 12.23], [2.715, 1.062, 10.03], [8.337, 10.475, 7.689], [10.288, 6.881, 9.001], [7.386, 8.302, 8.738], [2.021, 4.039, 9.199], [8.442, 9.526, 10.876], [5.408, 3.419, 7.293], [9.9, 5.67, 7.995], [2.782, 9.024, 11.678], [5.659, 8.273, 12.117], [10.489, 1.35, 7.277], [3.357, 1.663, 5.997], [1.928, 5.259, 10.255], [8.288, 2.269, 6.358], [0.971, 4.68, 11.425], [3.34, 5.73, 10.943], [2.619, 5.069, 13.341], [7.935, 8.117, 10.239], [9.252, 4.658, 5.507], [2.946, 2.609, 7.278], [0.332, 9.541, 5.846], [4.399, 9.079, 11.514], [2.288, 4.052, 7.606], [7.985, 3.82, 6.039], [8.599, 2.178, 8.993], [7.678, 2.573, 10.266], [4.647, 9.438, 7.078], [2.773, 10.191, 9.144], [0.233, 6.815, 5.824], [1.908, 10.267, 7.796], [6.268, 4.406, 8.282], [8.918, 1.454, 7.596], [4.84, 5.424, 5.675], [1.595, 3.88, 12.683], [10.433, 8.205, 8.073], [2.392, 7.666, 12.495], [6.603, 3.697, 9.719], [7.622, 9.087, 7.353], [9.178, 7.081, 10.162], [4.16, 0.255, 6.225], [5.475, 5.844, 8.249], [9.765, 2.177, 12.25], [4.175, 7.852, 6.831], [10.364, 5.351, 6.463], [8.543, 8.26, 6.3], [1.026, 4.237, 6.605], [3.359, 6.322, 12.479], [4.857, 6.964, 12.857], [4.233, 2.712, 5.081], [2.269, 10.415, 12.356], [5.255, 3.833, 5.696], [1.513, 4.816, 18.326], [6.691, 0.741, 26.929], [7.047, 2.46, 22.876], [6.694, 4.241, 26.938], [1.44, 0.739, 26.929], [0.377, 0.741, 23.272], [2.735, 9.482, 26.56], [5.361, 0.309, 14.865], [6.917, 5.998, 22.825], [9.461, 2.489, 25.169], [8.183, 0.744, 23.117], [8.438, 2.51, 21.306], [5.72, 9.608, 21.352], [9.132, 7.741, 26.981], [6.739, 5.988, 24.977], [4.358, 0.753, 21.71], [5.583, 4.176, 23.286], [6.736, 9.491, 24.971], [1.605, 5.981, 22.914], [2.878, 0.75, 23.123], [5.337, 5.953, 21.431], [2.852, 7.51, 22.592], [6.74, 2.498, 24.975], [0.395, 2.539, 21.36], [9.534, 4.227, 21.759], [1.488, 5.985, 24.977], [2.738, 2.485, 26.563], [6.692, 7.742, 26.93], [7.057, 9.502, 22.863], [8.098, 4.248, 23.166], [7.987, 9.488, 26.555], [4.208, 9.484, 25.169], [0.074, 0.739, 25.455], [7.988, 2.487, 26.559], [5.614, 7.789, 23.247], [7.988, 5.988, 26.562], [2.736, 5.983, 26.564], [0.073, 7.738, 25.456], [3.881, 7.735, 26.987], [4.519, 7.957, 21.453], [3.886, 4.234, 26.989], [5.697, 2.443, 21.365], [5.322, 7.736, 25.459], [8.12, 7.708, 23.1], [4.21, 5.986, 25.176], [9.624, 0.743, 21.665], [1.44, 7.735, 26.932], [0.077, 4.238, 25.459], [2.867, 4.393, 22.789], [1.775, 9.47, 22.788], [9.132, 0.736, 26.98], [9.459, 9.489, 25.164], [5.626, 0.753, 23.33], [3.88, 0.73, 26.982], [1.49, 2.495, 24.976], [4.532, 7.752, 19.393], [0.333, 4.218, 23.343], [3.211, 9.576, 21.311], [4.484, 4.074, 21.585], [5.327, 4.238, 25.463], [9.757, 0.757, 19.267], [1.77, 2.494, 22.802], [3.194, 2.439, 21.264], [4.213, 2.488, 25.176], [1.486, 9.486, 24.973], [9.136, 4.236, 26.983], [5.322, 0.736, 25.457], [0.339, 7.737, 23.296], [9.54, 7.726, 21.66], [1.443, 4.238, 26.937], [9.882, 7.749, 19.292], [9.46, 5.988, 25.173], [5.928, 3.955, 12.984], [8.916, 7.046, 13.772], [5.603, 7.596, 18.712], [1.071, 8.792, 15.187], [2.922, 5.302, 20.095], [5.976, 4.005, 18.469], [5.04, 4.033, 19.172], [6.976, 1.245, 10.947], [8.466, 9.489, 21.325], [6.722, 7.308, 19.076], [2.216, 5.056, 19.191], [4.291, 0.699, 19.334], [1.118, 8.829, 18.202], [0.261, 8.299, 18.748], [5.483, 1.368, 16.923], [6.657, 3.522, 13.772], [0.416, 9.476, 21.349], [9.041, 0.815, 18.344], [1.238, 7.674, 15.438], [3.819, 3.897, 15.719], [4.101, 4.845, 16.328], [3.41, 1.029, 18.639], [2.548, 1.377, 17.968], [9.444, 4.924, 16.54], [8.215, 6.172, 13.873], [9.922, 3.87, 16.522], [5.423, 0.829, 15.891], [3.561, 2.922, 15.149], [7.368, 3.075, 14.577], [4.273, 8.28, 16.949], [0.373, 5.929, 21.344], [8.368, 5.943, 21.321], [6.884, 3.967, 17.773], [5.457, 7.783, 17.31], [8.335, 0.845, 17.443], [1.385, 6.556, 15.715]]}, "structure_after_r2SCAN": {"cell_angstrom": [10.5, 10.5, 32.0], "elements": "O O Si O O Si O Si Si O O O Si O O O O O O O O O O Si O O O O O Si Si O Si Si O O O O Si O O O O Si Si O Si Si Si O O Si Si O Si O O O Si O O O Si O Si O O Si O O O Si O O Hf O O O Hf O Hf O O O O O O Hf O O Hf O O O O O Hf O Hf O Hf O Hf O Hf Hf O Hf Hf Hf O Hf O O Hf O O Hf O Hf O Hf O O O O O O O O Hf Hf O Hf O O O O Hf O Hf O O O O C C O O C O O O O C O O C O C O C C C O C O O O C C O O O O O O O O O", "tags": "101110010000011110111100011001100101111000100010100000101101001000011010121221211211122112111121122211222212222121212122112212211112111222211212111111111111111111111111111111111111", "positions_angstrom": [[6.68, 7.548, 11.116], [4.267, 9.809, 8.619], [1.964, 1.268, 11.48], [0.163, 3.146, 13.277], [0.355, 1.469, 11.308], [1.011, 0.326, 6.572], [6.202, 9.382, 6.699], [7.653, 0.071, 11.893], [4.406, 6.244, 7.041], [1.91, 1.123, 5.47], [3.037, 5.492, 7.431], [6.726, 3.792, 5.011], [10.164, 8.204, 6.459], [1.207, 6.546, 9.654], [8.759, 0.933, 12.786], [9.897, 2.844, 16.5], [8.706, 3.124, 11.403], [7.624, 4.59, 7.429], [2.226, 9.024, 10.135], [6.583, 9.57, 12.687], [2.505, 2.61, 12.242], [2.684, 1.058, 10.03], [8.337, 10.475, 7.689], [10.288, 6.881, 9.001], [7.386, 8.302, 8.738], [2.026, 4.039, 9.2], [8.42, 9.532, 10.892], [5.408, 3.419, 7.293], [9.9, 5.67, 7.995], [2.763, 9.018, 11.672], [5.636, 8.278, 12.126], [10.489, 1.35, 7.277], [3.357, 1.663, 5.997], [1.917, 5.25, 10.26], [8.288, 2.269, 6.358], [0.956, 4.659, 11.418], [3.318, 5.724, 10.964], [2.576, 5.071, 13.345], [7.926, 8.126, 10.242], [9.252, 4.658, 5.507], [2.946, 2.609, 7.278], [0.332, 9.541, 5.846], [4.382, 9.086, 11.52], [2.288, 4.052, 7.606], [7.985, 3.82, 6.039], [8.599, 2.178, 8.993], [7.672, 2.57, 10.258], [4.647, 9.438, 7.078], [2.771, 10.19, 9.143], [0.233, 6.815, 5.824], [1.908, 10.267, 7.796], [6.268, 4.406, 8.282], [8.918, 1.454, 7.596], [4.84, 5.424, 5.675], [1.567, 3.875, 12.691], [10.433, 8.205, 8.073], [2.372, 7.668, 12.492], [6.599, 3.694, 9.717], [7.622, 9.087, 7.353], [9.174, 7.095, 10.161], [4.16, 0.255, 6.225], [5.475, 5.844, 8.249], [9.739, 2.181, 12.261], [4.175, 7.852, 6.831], [10.364, 5.351, 6.463], [8.543, 8.26, 6.3], [1.026, 4.237, 6.605], [3.332, 6.324, 12.496], [4.834, 6.973, 12.862], [4.233, 2.712, 5.081], [2.241, 10.405, 12.337], [5.255, 3.833, 5.696], [0.935, 4.818, 18.39], [6.262, 0.636, 26.969], [6.574, 2.356, 22.904], [6.265, 4.136, 26.979], [1.01, 0.634, 26.97], [-0.081, 0.624, 23.316], [2.306, 9.377, 26.601], [4.704, 0.399, 14.769], [6.444, 5.909, 22.854], [9.032, 2.384, 25.21], [7.728, 0.646, 23.164], [7.97, 2.41, 21.356], [5.246, 9.473, 21.413], [8.703, 7.636, 27.022], [6.31, 5.883, 25.018], [3.887, 0.648, 21.649], [5.125, 4.072, 23.334], [6.306, 9.386, 25.012], [1.155, 5.886, 22.945], [2.418, 0.67, 23.131], [4.874, 5.851, 21.475], [2.414, 7.381, 22.63], [6.311, 2.393, 25.016], [-0.074, 2.419, 21.408], [9.065, 4.13, 21.794], [1.058, 5.88, 25.018], [2.308, 2.38, 26.604], [6.262, 7.637, 26.971], [6.574, 9.395, 22.903], [7.643, 4.154, 23.201], [7.558, 9.383, 26.596], [3.778, 9.379, 25.21], [-0.356, 0.634, 25.496], [7.559, 2.382, 26.6], [5.189, 7.671, 23.313], [7.559, 5.883, 26.603], [2.307, 5.878, 26.605], [-0.356, 7.633, 25.497], [3.452, 7.63, 27.028], [4.043, 7.846, 21.416], [3.456, 4.128, 27.03], [5.248, 2.369, 21.394], [4.892, 7.63, 25.5], [7.681, 7.599, 23.157], [3.781, 5.881, 25.217], [9.149, 0.639, 21.717], [1.01, 7.63, 26.973], [-0.353, 4.134, 25.5], [2.406, 4.298, 22.832], [1.317, 9.375, 22.824], [8.703, 0.631, 27.021], [9.03, 9.384, 25.204], [5.174, 0.657, 23.354], [3.451, 0.625, 27.023], [1.061, 2.39, 25.016], [3.384, 7.805, 19.417], [-0.133, 4.125, 23.378], [2.742, 9.466, 21.411], [4.02, 3.971, 21.613], [4.898, 4.133, 25.504], [9.093, 0.639, 19.285], [1.325, 2.398, 22.82], [2.733, 2.362, 21.298], [3.783, 2.383, 25.216], [1.057, 9.381, 25.014], [8.706, 4.131, 27.024], [4.892, 0.631, 25.498], [-0.106, 7.629, 23.345], [9.077, 7.626, 21.717], [1.014, 4.133, 26.978], [9.349, 7.665, 19.351], [9.031, 5.883, 25.214], [5.571, 3.958, 12.904], [9.212, 6.942, 13.574], [4.545, 8.09, 18.75], [1.535, 9.422, 15.188], [2.423, 5.125, 20.136], [5.713, 4.01, 18.696], [4.704, 4.026, 19.289], [6.965, 1.245, 10.941], [7.996, 9.379, 21.392], [5.639, 7.732, 19.24], [1.672, 4.989, 19.256], [4.021, 0.409, 19.439], [0.5, 8.85, 18.226], [-0.309, 8.272, 18.797], [4.919, 1.61, 16.737], [6.299, 3.593, 13.73], [-0.047, 9.37, 21.387], [8.402, 0.656, 18.337], [1.593, 8.309, 15.496], [3.092, 3.874, 15.994], [3.486, 4.75, 16.641], [3.174, 0.439, 18.563], [2.254, 1.082, 18.101], [9.056, 4.984, 16.329], [8.484, 6.089, 13.566], [9.472, 3.913, 16.407], [4.815, 1.003, 15.755], [2.705, 2.997, 15.334], [7.025, 3.214, 14.556], [3.295, 9.977, 17.505], [-0.089, 5.836, 21.378], [7.881, 5.856, 21.352], [6.69, 3.985, 18.091], [4.603, 8.956, 17.759], [7.754, 0.656, 17.387], [1.634, 7.184, 15.781]]}, "run_times": ["melt and quench of 2 cells with the learned potential PET-MAD, 64 runs (180 atoms): 2,877 to 6,051 s each on 4 vCPUs (AMD EPYC, Intel Xeon).", "r²SCAN relaxation, 117 runs (180 atoms): 285 to 1,718 s each on 16 vCPUs (AMD EPYC, Intel Xeon).", "HSE06 single point, 3 runs (180 atoms): 545 to 676 s each on 16 vCPUs (AMD EPYC).", "r²SCAN relaxation, 4 runs (180 atoms): 902 to 1,943 s each on 16 vCPUs (AMD EPYC, Intel Xeon)."]}